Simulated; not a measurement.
{"formula": "AgPO4", "space_group": "C2/c", "property": "elastic stiffness", "method": {"name": "r²SCAN, from the stresses under strains of about 1% with the atoms relaxed, at 0 K", "program": "dft", "known_error": "In our tests of r²SCAN on semiconductors and insulators without moments, the bulk modulus was typically 6% from the measured one (167 crystals), and the shear modulus 4%, mostly too high (57)."}, "notes": ["The constants are the independent ones, in Voigt's notation, with x along a and y in the plane of a and b.", "The first three moduli are a polycrystal's, as Hill's means of Reuss's and Voigt's bounds, and they give the sound speeds and the Debye temperature. The hydrostatic bulk modulus is a single crystal's, in the limit of zero pressure. The minimum conductivity is Cahill's estimate of what vibrations alone would carry in the same solid fully disordered, at high temperature, and isn't the crystal's.", "An elastically stable crystal can still have unstable vibrations.", "The remaining notes are on the crystal's structure and ground state.", "In our tests on oxides and fluorides of Cu or Ag that is beyond divalent, the gap in r²SCAN was typically 45 to 65% narrower than HSE06's, which may itself be too wide."], "caution": "Some of these results are doubtful; see the notes after them.", "structure": {"cell": {"a": 7.785, "b": 5.652, "c": 7.56, "beta": 97.63}, "sites": [["Ag", "4c", 0.25, 0.25, 0], ["P", "4e", 0, 0.0847, 0.25], ["O", "8f", 0.0176, 0.2373, 0.0835], ["O", "8f", 0.1692, 0.0601, 0.782]], "relaxed_in": "r²SCAN", "starting_structure": "a calculated one from the Alexandria database"}, "values": {"bulk_modulus_GPa": 32.5, "shear_modulus_GPa": 21.0, "young_modulus_GPa": 51.9, "poisson_ratio": 0.23, "elastically_stable": true, "elastic_constants_GPa": {"C11": 90.3, "C12": 19.5, "C13": 27.6, "C22": 32.5, "C23": 21.5, "C33": 68.7, "C44": 18.4, "C55": 54.8, "C66": 29.2, "C15": -25.2, "C25": 14.3, "C35": -21.2, "C46": 4.6}, "density_g_per_cm3": 4.09, "hydrostatic_bulk_modulus_GPa": 28.5, "bulk_modulus_bounds_GPa": [28.5, 36.5], "shear_modulus_bounds_GPa": [13.4, 28.7], "universal_anisotropy_index": 6.0, "bulk_over_shear_modulus": 1.55, "young_moduli_along_x_y_z_GPa": [53.8, 12.2, 34.3], "linear_compressibilities_along_x_y_z_per_TPa": [1.95, 31.0, 2.09], "longitudinal_sound_speed_km_per_s": 3.85, "transverse_sound_speed_km_per_s": 2.27, "mean_sound_speed_km_per_s": 2.51, "debye_temperature_K": 312, "minimum_lattice_thermal_conductivity_W_per_m_K": 0.81}, "ground_state": {"method": "r²SCAN", "program": "dft", "energy_above_hull_meV_per_atom": 47, "magnetic_order": "none"}, "notes_on_the_results": {"notes": ["The crystal is so anisotropic that its polycrystal's shear modulus, and what follows from that, is only a rough guide.", "The remaining notes are on the crystal's structure and ground state.", "Learned potentials relaxed some other structures of this formula and put them higher, and DFT didn't calculate them, so one may still be lower."]}, "run_times": {"this_property": ["r²SCAN relaxation in a fixed cell for the elastic constants, 9 runs (12 atoms, 108 k-points): from 4 s (1 step) to 19 s (5 steps) on 16 vCPUs, summing to 1.8 min."]}}